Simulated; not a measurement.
{"formula": "RbFeMo2O8", "space_group": "P-3m1", "property": "the optical frequencies, with the atoms that move in each", "method": {"name": "lattice dynamics at Γ, starting from the crystal as relaxed in r²SCANh", "program": "our DFT code", "as_run": ["Our DFT code calculated the vibrations at Γ from displacements in r²SCANh, for the relaxed crystal, in its magnetic order and averaged over that order's domains. The force constants come from a coarser k-mesh than usual, on which soft polar vibrations come out too soft."], "in_general": "The harmonic frequencies at the zone centre of the primitive cell are calculated in the ground state's own method and magnetic order, for a metal or an insulator. They leave out the longitudinal shift, anharmonicity and the rest of the zone, so they can't show that a crystal is stable. Against 15 or more crystals' measurements, r²SCAN's and HSE06's highest frequency was typically 2 or 3% off, more if soft. Our DFT code gives the force constants, or VASP the forces on displaced atoms, from which our own scripts take them. The scripts impose the crystal's symmetry and the acoustic sum rule, and find the modes."}, "notes": ["Our DFT code calculated the vibrations at Γ from displacements in r²SCANh, for the relaxed crystal, in its magnetic order and averaged over that order's domains. The force constants come from a coarser k-mesh than usual, on which soft polar vibrations come out too soft."], "caution": "Some of these results are doubtful; see the notes after them.", "structure": {"cell": {"a": 5.685, "c": 7.461}, "sites": [["Rb", "1a", 0, 0, 0], ["Fe", "1b", 0, 0, 0.5], ["Mo", "2d", "1/3", "2/3", 0.2684], ["O", "2d", "1/3", "2/3", 0.0388], ["O", "6i", 0.1623, 0.8377, 0.3422]], "relaxed_in": "r²SCANh", "starting_structure": "a calculated one from the Materials Project"}, "values": {"lowest_optical_vibration_at_Γ_in_cm⁻¹": null, "highest_vibration_at_Γ_without_the_longitudinal_shift_in_cm⁻¹": null}, "notes_on_the_results": {"notes": ["This tool's values are printed only as calculated, and are too unsure to count as results. It has a soft vibration that may be polar, which may need a finer k-mesh than is used for a cell of this size.", "Optical vibrations at Γ in cm⁻¹, each with the element that has the largest share of its kinetic energy: 25i (100% O), 58 (×2, 74% O), 64 (×2, 79% Rb), 110 (80% Rb), 133 (100% O), 146 (×2, 94% O), 150 (×2, 70% O), 159 (76% Mo), 232 (×2, 75% Fe), 265 (55% Fe), 301 (×2, 96% O), 344 (×2, 93% O), 353 (×2, 84% O), 367 (64% O), 370 (95% O), 372 (×2, 72% O), 778 (×2, 79% O), 805 (×2, 79% O), 894 (83% O), 971 (81% O), 991 (97% O), 1002 (100% O). In a polar crystal these are the transverse frequencies.", "The lowest frequency is too near zero to tell whether the crystal would distort, since for such a vibration a real one under 32 cm⁻¹ can't be told from an imaginary one.", "By site, the lowest vibration's kinetic energy is 100% O2.", "With an imaginary vibration, no element's frequency in step with its copies is given, nor the root mean square of all."]}, "run_times": {"this_calculation": ["Our DFT code, r²SCANh finite-difference Γ-point phonons with their ground state (24 atoms, 12 k-points, spin-polarised): 85 min on 32 vCPUs (AMD EPYC)."]}}